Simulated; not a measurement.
{"formula": "TlSeS2", "space_group": "P1", "property": "spin–orbit splittings at the band edges", "method": {"name": "r²SCAN with spin–orbit coupling", "program": "dft", "known_error": "In our tests on 11 semiconductors with no atom heavier than tellurium, r²SCAN's split-off energies were typically 5% under the measured ones (in Carrier and Wei, arXiv:cond-mat/0403409), while its gaps are usually too narrow, and its spin splittings have had only one test against measurement (Sakano et al., arXiv:1205.3005)."}, "notes": ["The bands, and so the gap, were made self-consistent with spin–orbit coupling, with no atom moved.", "Coordinates of k are in the reciprocal axes of the conventional cell.", "The remaining notes are on the crystal's structure and ground state.", "Without spin–orbit coupling, a narrow gap in r²SCAN+rVV10 of a compound of Sb, Te, Hg or Tl can be too wide as well as too narrow."], "caution": "The crystal's structure or ground state is in some doubt; see the notes after the results.", "values": {"r²SCAN_gap_without_the_coupling_eV": 0.86, "r²SCAN_gap_with_the_coupling_eV": 0.81, "valence_top_at": "near k = (0, 0.04, 0)", "conduction_bottom_at": "near k = (0.03, 0.48, −0.47)", "valence_spin_splitting_meV": 11, "valence_spin_splitting_coefficient_α_eV_Å": 0.14, "conduction_spin_splitting_meV": 26, "conduction_spin_splitting_coefficient_α_eV_Å": 0.33}, "structure": {"cell": {"a": 5.847, "b": 6.327, "c": 6.887, "alpha": 88.32, "beta": 64.7, "gamma": 77.79}, "sites": [["Tl", "1a", 0, 0, 0], ["Tl", "1a", 0.4476, 0.4327, 0.3764], ["Se", "1a", 0.0538, 0.5473, 0.1681], ["Se", "1a", 0.6244, 0.8063, 0.8377], ["S", "1a", 0.3147, 0.915, 0.5013], ["S", "1a", 0.3651, 0.3594, 0.8702], ["S", "1a", 0.661, 0.8983, 0.5135], ["S", "1a", 0.7074, 0.4423, 0.8284]], "relaxed_in": "r²SCAN+rVV10", "starting_structure": "a calculated one from the Alexandria database"}, "ground_state": {"method": "r²SCAN+rVV10", "program": "dft", "energy_above_hull_meV_per_atom": 71, "magnetic_order": "none"}, "notes_on_the_results": {"notes": ["Without the coupling, neither edge is a threefold level that lies clear of the other bands, so no split-off energy is given.", "Spins at the valence edge: the band's two branches lie 11 meV apart. The edge lies 0.042 Å⁻¹ from Γ, where time reversal makes them meet, and 2.6 meV higher than the band there. Near Γ they part by 2αk, with a linear coefficient α of 0.14 eV Å roughly along [0 1 0], 0.10 roughly along [3 −1 2], and next to nothing at right angles to both. The spins mix Rashba's pattern with a radial one. Their component along any one axis makes up at most 62% of their squared length, with each direction of k weighted by its splitting squared. Rashba's pattern makes up 29% of the spins' squared length, with the same weights.", "Spins at the conduction edge: the band's two branches lie 26 meV apart. The edge lies 0.046 Å⁻¹ from the zone-boundary point k = (0, 0.5, −0.5), where time reversal makes them meet, and 6.1 meV lower than the band there. Near that point they part by 2αk, with a linear coefficient α of 0.33 eV Å roughly along [2 −1 0] and 0.09 across it. The spins keep mostly to one axis, roughly along [2 3 1]. Their component along it makes up 91% of their squared length, with each direction of k weighted by its splitting squared. Rashba's pattern makes up 28% of the spins' squared length, with the same weights.", "The remaining notes are on the crystal's structure and ground state.", "The crystal's strongest bonds, judged by their lengths, formed layers before its relaxation, and now form a three-dimensional network."]}, "run_times": {"this_property": ["r²SCAN single point, 2 runs (8 atoms): 4 s (48 k-points) and 26 s (180 k-points) on 4 vCPUs.", "r²SCAN single point with band energies, 3 runs (8 atoms, 120 k-points): from 15 s (bands at 30 k-points) to 61 s (bands at 315 k-points) on 4 vCPUs, summing to 1.8 min.", "r²SCAN+SOC single point with band energies (8 atoms, 80 k-points, with a search for the band edges over many further k-points): 67 s on 16 vCPUs (Intel Xeon).", "Together these used 27 vCPU-minutes."]}}